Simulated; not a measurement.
{"property": "capture of carriers at a defect's level", "host": "monoclinic HfO₂", "formula": "HfO2", "space_group": "P2_1/c", "defect": "Ba on a site of Hf next to Ti on a site of Hf", "symbol": "Ba_Hf–Ti_Hf", "level": "(0/-1)", "series": ["Capture at the levels of Ba_Hf–Ti_Hf in monoclinic HfO₂", "Capture at the (0/-1) level of Ba_Hf in monoclinic HfO₂, alone and with a neighbouring defect", "Capture at the (0/-1) level of Ti_Hf in monoclinic HfO₂, alone and with a neighbouring defect"], "method": "Every value is calculated by DFT, and not measured, in our plane-wave PAW DFT code. Each is under its method's name: the screened hybrid HSE06; DD-r²SCAN, which is r²SCAN with a share of 1/ε∞ = 0.22 of unscreened exact exchange; the middle-range hybrid HISS; or plain r²SCAN, whose gap is too narrow. The cell has 144 sites, on r²SCAN's lattice, with one mean-value k-point and smooth cutoffs centred on 510 eV (HSE06 and HISS) and 540 eV (DD-r²SCAN and r²SCAN). Each charge's start came from a search of many sites, shapes and spins in r²SCAN and HSE06, on an earlier build. HSE06 relaxed those starts. To find two states that a downhill path joins, one charge's structure is then given the other charge and relaxed. Each method relaxed both states at those spins, and followed each along the line through the minima, with closed shells kept unpolarised. Lower electronic states were searched for at both minima's structures, and not at the other points. The points take a looser SCF tolerance than the default, which moved a test's energy by under 0.2 meV. Where the carrier leaves its orbital on the defect, the difference of the two curves is extended as a straight line. Levels have Kumagai and Oba's correction (Phys. Rev. B 89, 195205), and count from that method's own band edges. The ions beyond the cell are added, as a second vibration that a point charge displaces, to the relaxation energies, Huang–Rhys factors, light, barriers and cross-sections. Cross-sections follow Alkauskas, Yan and Van de Walle (Phys. Rev. B 90, 075202), on each method's anharmonic curves. All take HSE06's electron–phonon coupling with the bands within 26 meV of the edge, uncorrected for the cell's charge, and a point charge's Sommerfeld factor at HSE06's harmonic mean mass. That analysis is by our own code. There is no spin–orbit coupling, dispersion term, vibrational entropy or narrowing of the gap by vibrations.", "lab_check": {"result": "This kind missed most of the marks that were set before it was compared with measurements. Only its levels passed. The figures are HSE06's, mostly for Si, Ge and GaN, and no gate oxide or silicon nitride was checked.", "levels": "Passed in HSE06 and DD-r²SCAN, and missed in the other two. 55 of 57 were found, and missed by 0.13 eV on average (10% of the gap), and by up to 0.67. DD-r²SCAN's missed by 0.13, HISS's by 0.18 and r²SCAN's by 0.28. Differences within a host missed by 0.14 eV, which is 90% of their mean size, though those over 0.2 eV had the right sign in 93% of pairs. The only three in oxides (Ga₂O₃ and ZnO) were all about 0.4 eV too shallow (34 to 71% of their depth). HSE06's gaps of GaN and AlN are 8% too narrow, and the other hybrids' 5 to 16% too wide. Oxides' gaps may be further off.", "relaxation_energies": "Missed. 20 were too large by 0.17 eV on average (53% of the measured mean), as an offset and not a factor, and the other hybrids' were larger still. In GaN about 0.07 eV of that comes from how the measured ones are defined. Changes within a host were good to 28%, and those over 0.1 eV had the right sign in 96% of pairs. Ten phonon energies were 37% too low, largely as they leave out the ions beyond the cell.", "light": "Missed. All 16 energies were too low, by 0.45 eV on average (17%; DD-r²SCAN's missed by 12% and HISS's by 11%) and by up to 1.3 in ZnO, though changes over 0.2 eV within a host all had the right sign. Ten widths in GaN were within 11% on average, but their order was unreliable.", "cross_sections": "Missed badly. 30 of 44 got a value. The 16 that release under three times their relaxation energy were off by a median factor of 10, and by up to 10⁵. The other 14 were off by a median factor of about 6,000, and by up to 10¹⁰ or more, nearly all too low, as were all 7 at attractive centres.", "barriers": "Missed. The cross-sections' own had a value for only 11, which missed by 0.02 eV on average, or as much as their size. Of the 16 classical barriers on the curves, 8 were under 0.1 eV, and the rest were 0.12 to 2.3 eV. So a high barrier or a small cross-section here doesn't show that the real capture is slow."}, "known_error": "A random sample, of 69 levels of 25 defects, was repeated in HSE06 in a cell about twice as large, at one k-point. In gaps over 2 eV the levels moved by 0.3% of the gap on average, the relaxation energies by 1.5% of their mean and the barriers by 5% of theirs. In narrower gaps those were 1.3%, 7% and 27%, the last mostly in a few cases. Cross-sections typically moved under twofold, but at worst by over 10⁵ (in Ge). By the later, fuller set of those repeats, about one in nine distances between the minima, and one in seven Huang–Rhys factors, moved by 10% or more. Searching 26 crossings in all coordinates changed their barriers by about 20% of their mean, and lowered 5 by over 0.1 eV. In a small cell, VASP's HSE06 repeated 172 sums of the two relaxation energies to 0.3% of their mean in the wider gaps, and to 0.5% in the narrower. In one more it ended in another electronic state, and was 55% higher. A barrier that rests on an extended curve is rough. Searching 61 defects again, with three times the random moves, found a lower state at 7 of their 183 stable charges (4%).", "definitions": "Q is the mass-weighted distance along the straight line from the higher charge's minimum (x = 0) to the lower's (x = 1). A charge's relaxation energy is its energy at the other's structure above its own minimum. Its phonon energy is from the cell's curvature along Q about that minimum, and its Huang–Rhys factor counts the phonons in its relaxation. A barrier on the curves is the least classical energy at which the two states meet, with the carrier at its band's edge. Tunnelling or a crossing off the line can make a real activation energy far lower, and a repulsive centre's field adds to it. Marcus's is (released − λ)²/4λ, for the mean relaxation energy λ, where the two are within twofold. A capture is inverted if it releases more than the final charge's relaxation energy. Light's energies are vertical ones, between the level and that band's edge. They're given where they lie in the gap and both charges keep the carrier on the defect, and don't show that it glows. A width is at half height, for a Gaussian. It takes one vibration along the line for all those in the cell, and so is narrower than they would give wherever soft and stiff ones both take part. A cross-section is for direct capture by many phonons alone, into one final structure, and is the coefficient over √(3kT/m), with the density-of-states mass. It leaves out capture through excited or hydrogen-like states, other vibrations, Auger capture and light, so a real one can be far larger. The carrier is taken to be in its band, though many oxides trap holes by themselves. A host's atom between the sites, with an empty site beside it, has sometimes just swung aside by about 1 Å, with its bonds whole. A small v is a vacancy.", "notes_with_values_in_HSE06_unless_they_name_another_method": ["In this host HSE06 traps a hole with no defect, about 0.11 eV from its band's edge. So a defect binds one only by as much as its level is deeper than that.", "Some of these results are doubtful; see the notes after them."], "band_gap_eV": {"HSE06": 5.72, "DD-r²SCAN": 6.58, "HISS": 6.58, "r²SCAN": 4.59}, "level_above_valence_band_eV": {"HSE06": 1.87, "DD-r²SCAN": 2.16, "HISS": 2.46, "r²SCAN": 0.9}, "distance_between_the_minima_u½Å": {"HSE06": 3.62, "DD-r²SCAN": 3.61, "HISS": 3.6, "r²SCAN": 3.75}, "longest_move_of_an_atom_Å": {"HSE06": 0.32, "DD-r²SCAN": 0.32, "HISS": 0.33, "r²SCAN": 0.33}, "part_of_each_relaxation_energy_from_ions_beyond_the_cell_eV": 0.28, "states": [{"charge": 0, "net_spin_μB": 0, "structure_in_HSE06": "One O lies between the sites, with 1 O at 1.44 Å, 1 Ti at 1.99 Å, 2 Hf at 2.19 to 2.83 Å and 1 Ba at 2.70 Å. One Ba lies 0.61 Å from a 7-fold site of Hf, with 8 O at 2.34 to 3.01 Å. One Ti lies 0.46 Å from a 7-fold site of Hf, with 6 O at 1.82 to 2.19 Å. A 3-fold site of O is empty, 1.22 Å from the O, 1.49 Å from the Ba and 2.43 Å from the Ti.", "relaxation_is_a_rough_one_from_an_extended_curve_in": "r²SCAN", "relaxation_energy_eV": {"HSE06": 2.4, "DD-r²SCAN": 2.54, "HISS": 3.04, "r²SCAN": 1.68}, "phonon_energy_meV": {"HSE06": 64, "DD-r²SCAN": 65, "HISS": 71, "r²SCAN": 56}, "Huang_Rhys_factor": {"HSE06": 36.0, "DD-r²SCAN": 38.0, "HISS": 42.0, "r²SCAN": 28.0}}, {"charge": -1, "net_spin_μB": 1, "structure_in_HSE06": "One Ba lies 0.49 Å from a 7-fold site of Hf, with 8 O at 2.35 to 3.15 Å. One Ti lies 0.33 Å from a 7-fold site of Hf, with 6 O at 1.84 to 2.18 Å. Those two atoms are 3.60 Å apart.", "relaxation_energy_eV": {"HSE06": 2.81, "DD-r²SCAN": 2.89, "HISS": 2.57, "r²SCAN": 2.95}, "phonon_energy_meV": {"HSE06": 37, "DD-r²SCAN": 37, "HISS": 38, "r²SCAN": 34}, "Huang_Rhys_factor": {"HSE06": 72.0, "DD-r²SCAN": 74.0, "HISS": 64.0, "r²SCAN": 83.0}}], "electron_capture": {"reaction": "Ba_Hf–Ti_Hf(0) + e⁻ → Ba_Hf–Ti_Hf(-1)", "centre": "neutral", "energy_released_eV": {"HSE06": 3.85, "DD-r²SCAN": 4.42, "HISS": 4.11, "r²SCAN": 3.68}, "barrier_rests_on_an_extended_curve_in": "HSE06, DD-r²SCAN, HISS and r²SCAN", "barrier_on_the_curves_eV": {"HSE06": 0.01, "DD-r²SCAN": "0.1 to 0.3, by where the extension begins", "HISS": 0.0, "r²SCAN": "0.0 to 0.3, by where the extension begins"}, "Marcus's_barrier_eV": {"HSE06": 0.15, "DD-r²SCAN": 0.27, "HISS": 0.15, "r²SCAN": 0.2}, "emitted_light_eV": {"HSE06": 1.04, "DD-r²SCAN": 1.53, "HISS": 1.55, "r²SCAN": 0.73}, "no_cross_section": "No usable electron–phonon coupling was obtained."}, "hole_capture": {"reaction": "Ba_Hf–Ti_Hf(-1) + h⁺ → Ba_Hf–Ti_Hf(0)", "centre": "attractive", "energy_released_eV": {"HSE06": 1.87, "DD-r²SCAN": 2.16, "HISS": 2.46, "r²SCAN": 0.9}, "barrier_on_the_curves_eV": {"HSE06": 0.08, "DD-r²SCAN": 0.04, "HISS": 0.06}, "Marcus's_barrier_eV": {"HSE06": 0.05, "DD-r²SCAN": 0.03, "HISS": 0.01, "r²SCAN": 0.22}, "absorbed_light_that_frees_the_carrier_eV": {"HSE06": 4.68, "DD-r²SCAN": 5.05, "HISS": 5.03, "r²SCAN": 3.85}, "no_cross_section": "No usable electron–phonon coupling was obtained."}, "agreement_between_methods": {"the_level_lies": {"in the gap's lower half": "HSE06, DD-r²SCAN, HISS and r²SCAN"}, "the_lower_barrier_on_the_curves_is": {"the electron's": "HSE06 and HISS"}, "the_electron's_capture_is": {"inverted": "HSE06, DD-r²SCAN, HISS and r²SCAN"}, "the_hole's_capture_is": {"not inverted": "HSE06, DD-r²SCAN, HISS and r²SCAN"}, "range_of_λ_among_the_hybrids_as_percent_of_its_mean": 7}, "atoms_in_HSE06": {"orbital_that_takes_the_carrier": "By Löwdin's projections at x = 0.5 and one k-point, which can make like atoms differ, it has 43% on O2 (mostly p) and 38% on O1 (mostly p), and 1% on the half of the atoms that is furthest from the defect.", "bonds_and_near_distances_that_change_most_Å_from_0_to_-1": ["O2–O1 1.436 → 2.050", "O1–Ba1 2.699 → 2.509", "O2–Ti1 2.797 → 2.963", "Hf2–O1 2.826 → 2.978", "O1–Ti1 1.991 → 1.846", "O5–Ba1 3.005 → 3.149"], "columns": "atom | place at x = 0, in Å from the defect's middle | move to x = 1, in Å | moments at x = 0 and 1, in μB | Bader charges likewise", "nearest_atoms": ["O1 | -0.83 -0.02 -0.61 | 0.30 0.05 0.12 | 0.00 0.34 | -0.73 -1.09", "Ba1 | 1.50 1.12 0.13 | 0.11 0.06 0.01 | 0.00 0.02 | 1.58 1.57", "Ti1 | -0.92 -1.48 0.74 | 0.04 0.11 -0.08 | 0.00 0.00 | 2.40 2.42", "O2 | -2.10 0.05 -1.29 | -0.25 0.06 -0.17 | 0.00 0.55 | -0.74 -1.00", "O3 | 0.76 -2.16 0.69 | 0.02 -0.01 0.02 | 0.00 0.01 | -1.27 -1.29", "O4 | -1.96 -2.71 1.68 | -0.01 0.02 -0.03 | 0.00 0.00 | -1.34 -1.38", "O5 | -0.09 -0.42 2.16 | -0.01 -0.03 0.06 | 0.00 0.01 | -1.34 -1.34", "O6 | -1.61 -2.50 -0.88 | 0.01 0.01 -0.03 | 0.00 0.00 | -1.38 -1.39", "Hf1 | -0.49 1.13 -2.44 | -0.05 -0.09 0.09 | 0.00 0.00 | 2.71 2.73", "O7 | -2.47 -0.09 1.43 | 0.01 0.01 -0.01 | 0.00 0.00 | -1.40 -1.40", "O8 | 0.83 3.29 0.72 | 0.00 0.02 0.01 | 0.00 0.00 | -1.34 -1.34", "O9 | 2.81 -0.22 1.61 | 0.02 -0.01 0.02 | 0.00 0.00 | -1.39 -1.39", "O10 | 1.18 2.10 -2.19 | -0.05 0.00 0.03 | 0.00 0.00 | -1.34 -1.34", "O11 | 3.20 -0.24 -1.23 | 0.03 -0.01 -0.01 | 0.00 0.00 | -1.39 -1.39", "Hf2 | -3.12 1.50 0.06 | 0.02 -0.03 -0.03 | 0.00 0.00 | 2.76 2.77"]}, "curves_in_HSE06": {"columns": "x | Q in u½Å | the cell's energy in eV above its own minimum, of Ba_Hf–Ti_Hf(0) | of Ba_Hf–Ti_Hf(-1). Brackets mark a point that the curve leaves out, as one charge's electrons are changing their state there or before it, and a dash one that wasn't obtained.", "points": ["-0.49 | -1.78 | 2.661 | (5.627)", "-0.39 | -1.41 | 1.448 | (4.333)", "-0.28 | -1.00 | 0.631 | (3.426)", "-0.18 | -0.66 | 0.251 | (2.971)", "0.00 | 0.00 | 0.000 | (2.528)", "0.25 | 0.90 | 0.297 | 1.776", "0.50 | 1.81 | 0.927 | 0.706", "0.75 | 2.71 | 1.596 | 0.153", "1.00 | 3.62 | 2.118 | 0.000", "1.23 | 4.45 | (2.440) | 0.101", "1.58 | 5.71 | (2.822) | 0.538", "1.99 | 7.18 | – | 1.361", "2.42 | 8.76 | – | 2.623"]}, "host_crystal": {"primitive_cell_Å": ["5.1136 0.0000 -0.0068", "0.0000 5.1816 0.0000", "-0.8647 0.0000 5.2237"], "supercell_matrix": [[-1, 2, -1], [1, 2, 1], [2, -1, -1]], "nearest_image_Å": 12.4, "means_over_directions_in_r²SCAN": {"optical_permittivity": 4.55, "static_permittivity": 17.6, "mean_longitudinal_optical_phonon_meV": 83}, "masses_of_one_band_and_valley_in_HSE06": {"electron": {"density_of_states": 1.6, "harmonic_mean": 1.3}, "hole": {"density_of_states": 3.1, "harmonic_mean": 2.7}}}, "notes_on_the_results": {"notes_with_values_in_HSE06_unless_they_name_another_method": ["At the other charge's structure Ba_Hf–Ti_Hf(0) has a lower electronic state than the one whose values are given: by 0.51 eV in HSE06 (net spin 0 μB), 0.65 eV in DD-r²SCAN (net spin 2 μB) and 0.67 eV in HISS (net spin 2 μB).", "Ba_Hf–Ti_Hf(-1) is never the lowest charge (a negative U), by at least 0.14 eV: 0 and -2 are equal at 1.72 eV from the valence band's edge.", "When the lowest Ba_Hf–Ti_Hf(0) was given an electron, it relaxed to a state 1.74 eV above the lowest Ba_Hf–Ti_Hf(-1).", "In HSE06, DD-r²SCAN, HISS and r²SCAN the carrier changes its orbital on the defect between the minima. The curves keep to one orbital, so barriers beyond that change are less sure."]}, "run_times": ["HSE06 relaxation and search for lower electronic states in our DFT code, 4 runs (144 atoms): 31 to 56 s each on one H100.", "HSE06 in our DFT code: both charges' relaxations, the points of both curves, and the searches for lower electronic states (144 atoms): 312 s on one H100.", "HSE06 relaxation of the perfect supercell, and band edges in the primitive cell, in our DFT code (144 atoms): 19 s on one H200.", "HSE06 electron–phonon couplings with the band edges in our DFT code (144 atoms): 67 s on one H100.", "DD-r²SCAN in our DFT code: both charges' relaxations, the points of both curves, and the searches for lower electronic states (144 atoms): 426 s on one H100.", "DD-r²SCAN relaxation of the perfect supercell, and band edges in the primitive cell, in our DFT code (144 atoms): 17 s on one H200.", "HISS in our DFT code: both charges' relaxations, the points of both curves, and the searches for lower electronic states (144 atoms): 411 s on one H100.", "HISS relaxation of the perfect supercell, and band edges in the primitive cell, in our DFT code (144 atoms): 49 s on one H200.", "r²SCAN in our DFT code: both charges' relaxations, the points of both curves, and the searches for lower electronic states (144 atoms): 1,372 s on 32 vCPUs (Intel Xeon 6975P-C).", "r²SCAN relaxation of the perfect supercell, and band edges in the primitive cell, in our DFT code (144 atoms): 20 s on 32 vCPUs (AMD EPYC)."]}